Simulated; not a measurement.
{"formula": "K2HgGeO4", "space_group": "I-4", "property": "relaxed structure and formation energy", "method": {"name": "r²SCAN", "program": "dft", "known_error": "On oxides and halides in our tests, it missed measured formation enthalpies by 0.07 eV per atom and volumes by 1% on average. Its competing phases and elements may have used any of our builds. Put on one zero, their energies agreed within 0.13 meV per atom in nine of ten, but about one magnetic run in fifty ended in another state."}, "notes": ["A learned potential took the relaxation's first steps, and DFT finished it. No distortion of lower symmetry was looked for, except any that an order of spins or orbitals brings, so the crystal may be unstable against one.", "The values with spin–orbit coupling rest on a further run, with no atom moved. All the others leave it out.", "The hull is built from a list of measured and predicted phases of these elements, in the same method. Most of those were relaxed by a learned potential and then loosely by DFT, which in a few left the potential's cell as it was.", "A label such as K1 counts that element's sites, in the structure's order.", "Our list of phases has no other structure of this formula, so none was compared.", "The gap in r²SCAN is typically 20 to 30% too narrow, by our tests."], "values": {"formation_energy_eV_per_atom": -1.522, "energy_above_hull_meV_per_atom": 28, "cohesive_energy_eV_per_atom": 3.7, "band_gap_eV": 1.93, "gap_is_direct": false, "least_direct_gap_eV": 2.03, "density_g_per_cm3": 5.16, "volume_Å3_per_atom": 16.73, "magnetic_order": "none", "formation_energy_with_spin_orbit_eV_per_atom": -1.522, "band_gap_with_spin_orbit_eV": 1.88, "least_direct_gap_with_spin_orbit_eV": 2.0, "dimensions_of_bonding": 3, "is_polar": false, "nearest_neighbours_Å": {"Ge–O": 1.77, "Hg–O": 2.24, "K–O": 2.58}, "neighbours": {"K1": "4 O at 2.58 Å [KO₄, with angles of 96 and 141°; 4 more O at 3.45 Å]", "K2": "8 O (4 at 2.98 and 4 at 3.07 Å) [distorted KO₈ triangular dodecahedron]", "Hg": "4 O at 2.24 Å [HgO₄, with angles of 99 and 135°]", "Ge": "4 O at 1.77 Å [GeO₄ tetrahedron, angles 107 to 115°]", "O": "1 Ge at 1.77 Å, 1 Hg at 2.24 Å (Ge–O–Hg 124°) and 3 K (1 at 2.58, 1 at 2.98 and 1 at 3.07 Å)"}, "shortest_distances_of_other_pairs_Å": {"K–K": 3.54, "K–Hg": 3.54, "K–Ge": 3.54, "Hg–Ge": 3.54}, "lowest_mixture_of_other_formulas": [{"formula": "K2GeO3", "space_group": "Cmce", "share_of_atoms": 0.75, "formation_energy_eV_per_atom": -1.932, "structure_is_by_analogy": true}, {"formula": "HgO", "space_group": "Pnma", "share_of_atoms": 0.25, "formation_energy_eV_per_atom": -0.403, "structure_is_from": "the Materials Project"}], "energy_above_that_mixture_meV_per_atom": 28}, "structure": {"cell": {"a": 6.071, "c": 7.26}, "sites": [["K", "2a", 0, 0, 0], ["K", "2c", 0, 0.5, 0.25], ["Hg", "2b", 0, 0, 0.5], ["Ge", "2d", 0, 0.5, 0.75], ["O", "8g", 0.1497, 0.3054, 0.6193]], "relaxed_in": "r²SCAN", "before_relaxation": {"source": "a calculated one from the Alexandria database", "space_group": "I-4", "cell": {"a": 6.098, "c": 7.644}, "sites": [["K", "2a", 0, 0, 0], ["K", "2c", 0, 0.5, 0.25], ["Hg", "2b", 0, 0, 0.5], ["Ge", "2d", 0, 0.5, 0.75], ["O", "8g", 0.1524, 0.3037, 0.625]]}}, "notes_on_the_results": {"notes": ["Through its 4 O, Hg shares corners with 4 Ge. Through its 4 O, Ge shares corners with 4 Hg. That count leaves out K.", "The formation energy is relative to bcc K, solid Hg, diamond Ge and O₂ molecules.", "No moments survive from a start with parallel spins.", "The band gap is indirect, from a point near k = (0.13, 0.12, 1) to Γ. The least direct gap lies at Γ. Here k is in the reciprocal axes of the conventional cell."]}, "run_times": {"relaxation_and_ground_state": ["The learned potential PET-MAD, first guess at the structure, which DFT may not use (8 atoms): 13 s on 4 vCPUs (Intel Xeon).", "r²SCAN single point, 3 runs (8 atoms): from 5 s (4×4×4 k-mesh) to 17 s (4×4×4 k-mesh, spin-polarised) on 4 vCPUs (Intel Xeon), summing to 35 s.", "r²SCAN relaxation (8 atoms, 4×4×4 k-mesh, 5 steps): 7 s on 4 vCPUs (Intel Xeon).", "r²SCAN single point with band energies, 2 runs (8 atoms, 4×4×4 k-mesh): 8 s (bands at 16 k-points) and 14 s (bands at 74 k-points) on 4 vCPUs (Intel Xeon).", "r²SCAN+SOC single point with band energies (8 atoms, 4×4×4 k-mesh, bands at 11 k-points): 18 s on 4 vCPUs (Intel Xeon).", "Together these used 6.3 vCPU-minutes."]}}